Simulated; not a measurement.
{"formula": "MnP4O12", "space_group": "C2/c", "property": "orbital make-up of the electronic states", "method": {"name": "r²SCAN+U (U = 1.7 eV on Mn), with Löwdin's projections of the states", "program": "our DFT code", "known_error": "In our tests on eleven compounds of Cr to Ni, VASP's U, which acts on other orbitals than our DFT code's, gave the d states 1 to 9 points more of the valence edge, in one made the lowest empty state another band's, and moved the d states' centre up by up to 0.4 eV and the anion's p down by up to 0.6 in the five where those were compared, while another choice of orbitals often changes a share by 10 to 60% of itself."}, "notes": ["Our DFT code projects the states on free atoms' orbitals, made orthogonal by Löwdin's method, and our own script averages over energy, so counts and shares are approximate.", "A shell's centre is the mean energy of the middle 80% of its filled states, over all its element's atoms, and its marks are the means around their 10% and 90% points. Its count includes its share of the bonds, so a formally empty shell has one too.", "What a shell has below the lowest energy that is counted, as in the 2s bands of N, O and F, is left out, so its count can be short.", "Energies are from the valence-band top, and states are counted down to −12 eV. A shell may have gaps between its marks, so its centre is a mean and needn't be a level. Weight in a distant band can pull a mark far out, and the centre too.", "The U lowers the filled states of the shell that it acts on and raises the empty ones, so these figures depend on its size.", "The shares of the highest filled and the lowest empty state are means over any states that are degenerate with them. Those within 0.3 eV can differ, since a flatter band nearby can outweigh that state.", "The rest of the states lies in shells that aren't named, such as most elements' outer s, or in no orbital, as between the atoms. Most metals' empty p shells aren't projected on, so their neighbours' counts and shares take in part of that weight.", "The remaining notes are on the crystal's structure and ground state.", "In our tests on oxides, the gap in r²SCAN with a U missed measured ones by 0.5 eV on average, and was about as often too wide as too narrow.", "r²SCAN+U can choose the wrong magnetic order, or give one to a crystal that really has none."], "caution": "The crystal's structure or ground state is in some doubt; see the notes after the results.", "structure": {"cell": {"a": 9.306, "b": 13.286, "c": 7.381, "beta": 112.54}, "sites": [["Mn", "4e", 0, 0.1332, 0.25], ["P", "8f", 0.0515, 0.3357, 0.0932], ["P", "8f", 0.1358, 0.0807, 0.6967], ["O", "4e", 0, 0.3931, 0.25], ["O", "4e", 0, 0.8715, 0.25], ["O", "8f", -0.0611, 0.3455, 0.8945], ["O", "8f", 0.1171, 0.0319, 0.1831], ["O", "8f", 0.1116, 0.2311, 0.1844], ["O", "8f", 0.1439, 0.1302, 0.5172], ["O", "8f", 0.2135, 0.3922, 0.1232]], "relaxed_in": "r²SCAN+U (U = 1.7 eV on Mn)", "starting_structure": "a calculated one from the Materials Project"}, "values": {"filled_shells": {"Mn 3d": {"electrons_per_atom": 4.7, "centre_eV": -5.04, "lower_mark_eV": -7.4, "upper_mark_eV": -2.2}, "P 3p": {"electrons_per_atom": 1.1, "centre_eV": -6.3, "lower_mark_eV": -10.0, "upper_mark_eV": -1.8}, "O 2p": {"electrons_per_atom": 4.9, "centre_eV": -3.81, "lower_mark_eV": -7.9, "upper_mark_eV": -1.1}}, "shares_within_0.3_eV_of_the_valence_band_top_percent": {"O 2p": 93, "P 3p": 3, "Mn 3d": 1, "the rest": 3}, "shares_within_0.3_eV_of_the_conduction_band_bottom_percent": {"Mn 3d": 55, "O 2p": 34, "P 3p": 2, "the rest": 9}, "shares_of_the_highest_filled_state_percent": {"O 2p": 94, "P 3p": 3, "the rest": 3}, "shares_of_the_lowest_empty_state_percent": {"Mn 3d": 55, "O 2p": 33, "P 3p": 2, "the rest": 9}}, "ground_state": {"method": "r²SCAN+U", "program": "our DFT code", "energy_above_hull_meV_per_atom": 46, "magnetic_order": "antiferromagnetic"}, "notes_on_the_results": {"notes": ["The remaining notes are on the crystal's structure and ground state.", "The crystal's relaxation moved far from the starting structure.", "Another structure of this formula, one from the Materials Project in space group Pbcn, lies 14 meV per atom below the crystal."]}, "run_times": {"this_property": ["Our DFT code, r²SCAN+U single point with density of states (34 atoms, 4×4×4 k-mesh, 8×8×8 k-mesh for the density of states, spin-polarised): 7.3 min on 16 vCPUs (Intel Xeon)."]}}